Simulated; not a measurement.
{"formula": "TiCoGa5", "space_group": "P4/mmm", "property": "orbital make-up of the electronic states", "method": {"name": "r²SCAN, with Löwdin's projections of the states", "program": "our DFT code", "known_error": "In our tests on 61 crystals, our DFT code and VASP agreed within 0.05 eV on a centre and 1 point on a share nine times in ten, but another choice of orbitals often changes a share by 10 to 60% of itself, and typically moves a centre by 0.1 eV, or by 0.3 for an early metal's d and 0.7 for a metal's p."}, "notes": ["Our DFT code projects the states on free atoms' orbitals, made orthogonal by Löwdin's method, and our own script averages over energy, so counts and shares are approximate.", "A shell's centre is the mean energy of the middle 80% of its filled states, over all its element's atoms, and its marks are the means around their 10% and 90% points. Its count includes its share of the bonds, so a formally empty shell has one too.", "Energies are from the Fermi level, and states are counted down to −12 eV, or −17 for Ti 3d, Ga 4s and Ga 4p. A shell may have gaps between its marks, so its centre is a mean and needn't be a level. Weight in a distant band can pull a mark far out, and the centre too.", "Densities of states are of both spins, and are converged to about 5%, except beside narrow peaks and in dips. Those at the Fermi level are averaged over about 0.1 eV, so beside a steep edge they take in its tail.", "The rest of the states lies in shells that aren't named, such as most elements' outer s, or in no orbital, as between the atoms. Most metals' empty p shells aren't projected on, so their neighbours' counts and shares take in part of that weight."], "structure": {"cell": {"a": 4.03, "c": 6.429}, "sites": [["Ti", "1a", 0, 0, 0], ["Co", "1b", 0, 0, 0.5], ["Ga", "1c", 0.5, 0.5, 0], ["Ga", "4i", 0, 0.5, 0.2974]], "relaxed_in": "r²SCAN", "starting_structure": "a calculated one from the Materials Project"}, "values": {"filled_shells": {"Ti 3d": {"electrons_per_atom": 3.0, "centre_eV": -2.27, "lower_mark_eV": -5.9, "upper_mark_eV": -0.4}, "Co 3d": {"electrons_per_atom": 8.1, "centre_eV": -2.05, "lower_mark_eV": -3.8, "upper_mark_eV": -0.9}, "Ga 4s": {"electrons_per_atom": 1.0, "centre_eV": -7.24, "lower_mark_eV": -10.9, "upper_mark_eV": -3.2}, "Ga 4p": {"electrons_per_atom": 2.1, "centre_eV": -4.5, "lower_mark_eV": -9.4, "upper_mark_eV": -1.3}}, "states_at_the_fermi_level_per_eV_per_atom": 0.35, "mean_states_per_eV_per_atom_in_ranges_from_the_fermi_level": {"−1.5 to 0 eV": 0.44, "−0.3 to 0 eV": 0.32, "0 to 0.3 eV": 0.39, "0 to 1.5 eV": 0.63}, "shares_at_the_fermi_level_percent": {"Ti 3d": 39, "Ga 4p": 29, "Co 3d": 21, "Ga 4s": 7, "the rest": 4}, "states_at_the_fermi_level_per_eV_per_atom_of_its_element": {"Ti 3d": 0.97, "Co 3d": 0.53, "Ga 4s": 0.033, "Ga 4p": 0.14}}, "ground_state": {"method": "r²SCAN", "program": "our DFT code", "energy_above_hull_meV_per_atom": 0, "magnetic_order": "none"}, "notes_on_the_results": {"notes": ["Within 1.5 eV of the Fermi level the density of states, per eV and atom and averaged over about 0.1 eV, is highest (0.98) at the lower end of that range. Within 1.5 eV of the Fermi level it is lowest (0.30) at −0.20 eV."]}, "run_times": {"this_property": ["Our DFT code, r²SCAN single point with density of states (7 atoms, 486 k-points, 2,560-point k-mesh for the density of states): 39 s on 4 vCPUs (AMD EPYC)."]}}